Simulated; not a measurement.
{"film": "amorphous In–Zn oxide (In:Zn = 1:5)", "atoms_in_a_cell": {"In": 12, "Zn": 60, "O": 78}, "method": "Plane-wave PAW calculations in our DFT code, on periodic amorphous cells of about 72 metal atoms, which a learned potential quenched and r²SCAN relaxed. The other methods are single points there, and the nuclei are at rest. DD-PBE0 has 1/ε∞ of exact exchange, and HISS is a double range-separated hybrid. DD-RSH-CAM has Thomas and Fermi's range here, counting the d shells, which isn't fitted to ε(q) as the published method's is. In the gaps that share is 0.253 and that range 1.29 Å⁻¹, while for ε∞ DD-PBE0's share is 1.11 over r²SCAN's ε∞ of the cell. The structures are from the one k-point (¼, ¼, ¼), and the levels and masses from a 2×2×2 mesh that includes Γ. Permittivities are by perturbation theory, with the field on a shifted 2×2×2 mesh. The middle of the smooth cutoff is at 540 eV, or 510 in the hybrids and 570 in TASK, and the ageing's trials were at 330.", "film's_making": "The film is modelled by 6 cubic, periodic and stoichiometric cells of 150 atoms, with no surface and no hydrogen of their own. A learned potential cooled each from a melt, at 30 K/ps from 1,900 to 700 K, at no pressure. Most compositions were cooled more slowly, but those like this one then tend to crystallise. 2 more of this film's cells were dropped for beginning to crystallise. r²SCAN relaxed the cells to zero pressure, though a cube keeps a shear stress of about 1 GPa, and aged them: it put a vacancy (neutral, and +2) or a proton at each O, or a hydride beside each metal atom, relaxed, undid that and relaxed again, and kept any form that was over 0.04 eV lower with no O–O or metal–metal bond. A wider search can still find lower ones. A sputtered or ALD film isn't made so, and its structure may differ.", "definitions": "The gap is from the highest filled level to the lowest empty one. The former is a localised tail state, so it isn't a Tauc gap. An edge's zero is the electrostatic potential within 0.5 Å of the O nuclei, less the free atom's, as a mean. It depends on the PAW datasets, so only changes between films in one method mean anything. Those aren't band offsets, since the zero moves with O's neighbours, as a core level does. The mass is the mean of three at the conduction band's minimum, with no carriers. The ions' part is harmonic and at fixed strain, and one soft mode can raise it greatly, so a film's is its cells' median. A metal atom is bonded to each O within 2.65 Å for In, 2.4 for Ga and 2.5 for Zn. The number of atoms that a state is spread over is the inverse of the sum of their shares' squares. Bragg strength is the mean of the three largest |⟨exp(ik·r)⟩|², and crystal-like atoms are counted by Steinhardt's q₆, each for the more ordered of the cations and the anions. A cell that passed 0.35 or 25% was dropped.", "known_errors": "In one cell of InGaZnO₄, Γ alone gave gaps within 0.05 eV (1.1%) of this mesh's in r²SCAN, TASK, HSE06, PBE0, DD-RSH-CAM and G₀W₀, and finer meshes raised r²SCAN's ε∞ by 0.4%. G₀W₀'s gap there, at Γ, was 21% wider from HSE06 than from r²SCAN. Before any ageing, eight cells of InGaZnO₄ that were three times as large had mean gaps at Γ 11 ± 4% narrower in r²SCAN and 7 ± 2% in HSE06 than eight of this size (with standard errors). So the gap isn't converged in size, probably since a larger cell holds a deeper tail state. In r²SCAN those cells were 1.3 ± 0.8% denser, and their mean bonds 0.1 to 0.2% longer. For ten cells drawn at random across the films, r²SCAN in VASP (at 600 eV, with its own PAW datasets) gave gaps at Γ 1.2 to 2.7% narrower than our DFT code's, and pressures of 0.8 to 1.1 GPa, which our DFT code's stiffnesses turn into 0.8 to 1.2% more volume. With harder datasets, at 750 eV and Γ alone, one of them had −0.6 GPa.", "lab_check": "Against measured films, r²SCAN's densities of InGaZnO₄, In₂O₃ and Ga₂O₃ were 2.3% off and the peaks of six bond lengths 0.9% (root mean squares), within our bars of 5 and 2%. Ten measured gaps, of eight compositions from In:Ga:Zn 1:0:1 to Ga₂O₃, were compared with the nearest of ours. On average HSE06's were 21% too narrow, which misses our bar of 15%, r²SCAN's 56%, TASK's 25% and those of G₀W₀ on r²SCAN 6%, while HISS's were 8% too wide, DD-PBE0's 9% and DD-RSH-CAM's 34%. A measured gap is an extrapolated onset, which leaves out the tail states that set these. HSE06's changes with composition were off by 18% of the measured changes (0.14 eV), within our bar of 50%. With no bar set, for InGaZnO₄ and Ga₂O₃ the root of DD-PBE0's ε∞ was 3 to 5% under the refractive index at 620 to 980 nm, and that ε∞ with the ions' part was 1 and 10% over the static permittivity. The masses and edges weren't checked.", "cell": 3, "structure_in_r²SCAN": {"cube's_side_Å": 12.2446, "positions_Å": ["In 0.432 6.740 11.106", "In 1.383 8.651 8.670", "In 9.584 6.152 0.551", "In 9.670 9.089 11.396", "In 0.775 11.122 3.104", "In 9.625 11.399 2.163", "In 3.578 3.433 5.989", "In 12.002 6.659 6.958", "In 1.052 10.730 11.956", "In 5.912 0.996 0.915", "In 4.299 0.516 3.887", "In 5.738 6.804 1.622", "Zn 6.327 6.794 7.881", "Zn 2.814 5.818 9.089", "Zn 4.999 3.713 2.744", "Zn 1.218 8.158 4.777", "Zn 2.757 5.696 3.518", "Zn 9.470 0.985 8.136", "Zn 9.815 3.358 5.671", "Zn 7.097 8.485 4.822", "Zn 11.818 8.594 1.605", "Zn 11.992 1.309 10.164", "Zn 10.230 3.152 2.446", "Zn 3.973 11.071 1.281", "Zn 3.052 0.678 10.893", "Zn 6.929 5.133 10.844", "Zn 0.340 4.943 1.637", "Zn 8.832 6.645 5.881", "Zn 9.400 0.630 11.441", "Zn 11.323 3.897 8.177", "Zn 11.065 10.754 9.514", "Zn 8.521 8.172 2.418", "Zn 1.948 11.753 8.634", "Zn 2.216 7.903 1.656", "Zn 4.559 9.019 8.570", "Zn 8.154 3.942 8.575", "Zn 8.667 11.218 5.536", "Zn 6.720 3.905 5.776", "Zn 4.600 3.064 11.578", "Zn 0.207 1.771 7.289", "Zn 5.502 6.223 4.775", "Zn 7.725 3.201 0.650", "Zn 11.910 1.605 0.868", "Zn 2.437 2.737 9.055", "Zn 11.076 5.782 3.922", "Zn 0.476 3.791 4.938", "Zn 7.400 10.218 0.448", "Zn 3.489 8.923 11.438", "Zn 8.090 4.969 3.311", "Zn 12.025 10.830 6.233", "Zn 7.126 1.422 6.988", "Zn 10.681 1.070 4.089", "Zn 6.645 1.513 10.137", "Zn 4.710 0.477 7.740", "Zn 9.394 6.545 9.313", "Zn 1.391 3.808 11.657", "Zn 6.421 7.861 10.751", "Zn 7.787 1.676 3.744", "Zn 5.256 3.734 8.433", "Zn 2.157 1.520 1.877", "Zn 1.428 0.780 5.293", "Zn 6.478 10.890 3.221", "Zn 9.983 9.109 7.685", "Zn 3.726 5.956 0.032", "Zn 3.471 7.135 6.470", "Zn 10.511 8.980 4.456", "Zn 5.543 10.232 6.306", "Zn 5.256 11.225 10.739", "Zn 2.855 10.360 6.121", "Zn 4.112 8.869 3.793", "Zn 7.495 10.669 8.549", "Zn 10.370 3.869 11.009", "O 7.952 10.031 2.342", "O 8.989 0.095 3.994", "O 11.995 12.174 4.685", "O 5.293 2.320 6.963", "O 5.713 3.163 0.988", "O 9.844 4.564 9.207", "O 9.955 7.143 7.473", "O 4.143 2.636 4.140", "O 8.614 4.565 11.803", "O 0.764 6.577 8.956", "O 10.566 2.256 7.142", "O 1.587 7.673 6.688", "O 4.144 8.866 5.761", "O 0.463 2.736 9.015", "O 5.723 7.735 3.484", "O 9.368 5.109 4.836", "O 2.405 5.556 11.008", "O 10.398 7.066 10.912", "O 6.315 0.629 3.038", "O 0.638 6.906 1.026", "O 6.862 6.957 6.024", "O 1.137 12.207 10.385", "O 11.552 9.917 11.211", "O 11.089 2.937 4.217", "O 0.912 12.242 7.089", "O 3.352 4.156 8.079", "O 5.820 11.174 0.410", "O 6.290 4.612 4.045", "O 5.673 6.233 11.839", "O 10.824 2.066 11.557", "O 11.106 10.049 2.902", "O 0.806 0.050 1.199", "O 6.321 9.282 7.799", "O 7.745 8.493 11.965", "O 2.214 0.411 3.628", "O 10.053 8.088 1.183", "O 6.051 11.969 9.094", "O 5.091 9.230 10.428", "O 7.692 1.478 11.910", "O 2.872 10.061 8.150", "O 8.899 7.929 4.316", "O 11.970 4.785 11.680", "O 1.617 2.605 5.984", "O 11.934 9.721 8.088", "O 11.661 7.393 4.863", "O 1.302 10.082 5.000", "O 8.291 3.150 2.513", "O 10.186 10.085 6.023", "O 4.985 1.080 11.199", "O 1.700 8.575 10.763", "O 7.891 2.077 8.733", "O 0.896 5.095 3.581", "O 5.916 3.606 10.216", "O 3.223 0.963 8.827", "O 1.038 3.015 1.281", "O 2.772 2.686 11.047", "O 7.830 6.352 1.913", "O 9.148 9.778 9.315", "O 3.913 0.813 1.663", "O 7.982 2.468 5.537", "O 11.822 4.698 6.498", "O 4.234 7.019 8.297", "O 3.183 10.941 11.771", "O 8.187 12.037 7.210", "O 4.076 5.370 2.027", "O 10.379 0.270 9.653", "O 7.407 6.604 9.535", "O 1.259 9.632 1.585", "O 3.919 7.876 0.775", "O 2.590 7.665 3.542", "O 6.738 4.707 7.527", "O 10.442 1.168 2.038", "O 6.961 10.362 5.029", "O 4.300 11.813 5.982", "O 10.616 5.065 2.092", "O 4.494 10.620 3.085", "O 3.727 5.511 5.327", "O 9.188 11.136 0.104"], "greatest_shear_stress_from_being_held_cubic_GPa": 1.5}, "network_in_r²SCAN": {"percent_of_atoms_by_their_number_of_bonds": {"In": {"5": 50, "6": 50}, "Zn": {"3": 2, "4": 88, "5": 10}, "O": {"3": 5, "4": 91, "5": 4}}, "bonds'_quartiles_Å": {"In–O": [2.132, 2.176, 2.232], "Zn–O": [1.945, 1.983, 2.027]}, "percent_of_linked_polyhedra_that_share": {"a corner": 86, "an edge": 14, "a face": 0}, "radius_of_a_cell's_widest_void_to_the_nuclei_Å": 2.3, "Bragg_strength": 0.25, "percent_of_crystal-like_atoms": 0, "mean_Bader_charges_e": {"In": 1.92, "Zn": 1.28, "O": -1.28}}, "edge_states_in_HSE06": {"highest_filled": {"atoms_that_it_is_spread_over": 13, "percent_on": {"In": 1, "Zn": 18, "O": 81}}, "lowest_empty": {"atoms_that_it_is_spread_over": 136, "percent_on": {"In": 13, "Zn": 42, "O": 45}}}, "warnings_on_these_values": ["permittivities: soft_polar_mode"], "values": {"gap, in eV": {"r²SCAN": 0.87, "TASK": 1.74, "HSE06": 1.99, "HISS": 2.87, "DD-PBE0": 2.7, "DD-RSH-CAM": 3.55, "G₀W₀ on r²SCAN": 2.31}, "valence edge against a reference at the O atoms, in eV": {"r²SCAN": -9.95, "TASK": -10.44, "HSE06": -10.79, "HISS": -11.8, "DD-PBE0": -11.22, "DD-RSH-CAM": -12.12}, "conduction edge against a reference at the O atoms, in eV": {"r²SCAN": -9.07, "TASK": -8.7, "HSE06": -8.8, "HISS": -8.93, "DD-PBE0": -8.52, "DD-RSH-CAM": -8.57}, "electron's effective mass, in m₀": {"r²SCAN": 0.192, "TASK": 0.257, "HSE06": 0.237}, "optical permittivity ε∞": {"r²SCAN": 4.53, "DD-PBE0": 3.95}, "ions' part of the static permittivity": {"r²SCAN": 8.4}, "density, in g/cm³": {"r²SCAN": 5.92}, "mean In–O bond, in Å": {"r²SCAN": 2.185}, "mean Zn–O bond, in Å": {"r²SCAN": 1.998}, "mean number of bonds of In": {"r²SCAN": 5.5}, "mean number of bonds of Zn": {"r²SCAN": 4.08}, "mean number of bonds of O": {"r²SCAN": 3.99}}, "ageing_in_r²SCAN": {"trials": 460, "of_which_lowered_the_cell": 1, "lower_forms_taken": 1, "each_cell's_fall_in_energy_eV": [0.12], "like_trials_afterwards_at_random_sites": 24, "falls_of_over_0.04_eV_in_those": []}, "note_on_the_runs": "A run of the ageing, or of its test, holds dozens to hundreds of relaxations, of which only the longest gives the steps and atoms below. A figure in a warning there is one run's.", "run_times": ["anneals by molecular dynamics, and relaxations with a learned potential, and not DFT, 3 runs (150 atoms): 100 to 1,081 s each on one shared H100.", "r²SCAN relaxation of the atoms and the volume, in our DFT code, 2 runs (150 atoms): 10 to 15 s each on one H200.", "r²SCAN relaxations that age the cell, in our DFT code, 2 runs (149 to 151 atoms): 102 to 1,078 s each on one H200.", "permittivities by perturbation theory, in r²SCAN and then DD-PBE0, in our DFT code (150 atoms): 127 s on one H200.", "single points in r²SCAN, TASK, HSE06, HISS, DD-PBE0, DD-RSH-CAM, with the search for lower states, in our DFT code (150 atoms): 147 s on one H200.", "G₀W₀ on r²SCAN, in our DFT code (150 atoms): 31 s on one H200.", "effective masses by perturbation theory, in r²SCAN, TASK and HSE06, in our DFT code (150 atoms): 17 s on one H200.", "r²SCAN relaxations that test the cell's ageing, in our DFT code (151 atoms): 61 s on one H200."]}